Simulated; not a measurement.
{"formula": "Na3Tm2InSe6", "space_group": "C2/m", "property": "point defect", "of": {"defect": "In on Tm's site"}, "method": {"name": "r²SCAN+rVV10 supercell at one k-point, searched from several starting structures in PBEsol, corrected for its size, and set against HSE06's band edges", "program": "VASP 6.6.1, with our DFT code for the band edges and the permittivity, and pydefect 0.10.1 for the correction"}, "notes": ["Charges from +2 to −2 were calculated, in a supercell of 48 atoms whose images lie 10.8 Å apart. There, at one mean-value k-point, away from Γ, VASP relaxed 16 defect structures with PBEsol, and then, with r²SCAN+rVV10, the best at each charge that the defect held. A relaxation stops, often at its first step in the second functional, once it is predicted to gain under 4 meV more in the first or 8 meV in the second, and that gain is counted. One that runs out of steps may have up to 50 meV left. The size correction (after Kumagai and Oba) uses a static permittivity of 9.2 to 16.6 by axis.", "An electron that might trap itself beside it wasn't sought. Only the nearest neighbours are listed, so longer bonds may be left out.", "The remaining notes are on the crystal's structure and ground state.", "Tm is calculated as trivalent, with its 4f electrons held in the core, so their moment and levels are left out. Its PAW file is pslibrary's, regenerated with an added f projector that was set by agreement with VASP.", "Tm's empty 4f level may really lie below the conduction band, and narrow the gap.", "The gap in r²SCAN+rVV10 is typically 20 to 30% too narrow, by our tests."], "caution": "Some of these results are doubtful; see the notes after them.", "structure": {"cell": {"a": 6.973, "b": 12.076, "c": 7.272, "beta": 108.61}, "sites": [["Na", "2a", 0, 0, 0], ["Na", "4g", 0, 0.3342, 0], ["Tm", "4h", 0, 0.1667, 0.5], ["In", "2d", 0, 0.5, 0.5], ["Se", "4i", 0.247, 0, 0.7281], ["Se", "8j", 0.2409, 0.3353, 0.7289]], "relaxed_in": "r²SCAN+rVV10", "starting_structure": "a calculated one from the Alexandria database"}, "values": {"host_band_gap_eV": 2.21, "stable_charges": [0], "transition_levels": [], "formation_energy_with_fermi_level_at_valence_band_top_eV": {"+2": 0.51, "0": 0.02}, "formation_energy_with_fermi_level_in_mid_gap_eV": 0.02, "growth_for_these_energies": {"favours_the_defect": "most", "chemical_potentials_from_elements_at_0_K_eV": {"In": -2.12, "Tm": -6.03}, "in_equilibrium_with": ["the phases into which the crystal would decompose, in its place", "solid NaInSe₂ from the Materials Project", "solid NaTmSe₂ (structure by analogy)"]}}, "ground_state": {"method": "r²SCAN+rVV10", "program": "our DFT code", "energy_above_hull_meV_per_atom": 19, "magnetic_order_without_4f_moments": "none"}, "notes_on_the_results": {"notes": ["Aligned by the mean electrostatic potential, HSE06's valence-band top lies 0.27 eV below r²SCAN+rVV10's, and its conduction-band bottom 0.18 eV above r²SCAN+rVV10's, whose gap is 1.76 eV with the supercell's settings. The 4f electrons of Tm are held in the core, so any band edge, level or trapping that they would bring is left out. Unless it is said below, a deep level stays put while those edges move, so its depth changes by that edge's shift.", "The defect is neutral at every Fermi level, with no level in the gap. No positive state was found to be stable in the gap (though the crossing (+2/0) lies only 0.25 eV inside the valence band).", "At a charge of 0, it has 6 Se at 2.79 Å, where Tm had 6 Se at 2.82 Å.", "At a charge of +2 it or the atoms near it can rearrange, but the best such structure that was found misses being stable by 0.49 eV where it comes nearest: it has 6 Se at 2.59 to 2.88 Å, where Tm had 6 Se at 2.82 Å, and lies 0.6 Å off the site, and 2 Se atoms have moved 0.7 Å towards the defect's site, and two Se have formed a bond of 2.49 Å.", "The competing phases have Tm only as trivalent, so a real phase with another valence could raise the defect's least cost. These energies put the crystal 19 meV per atom above its competing phases of other formulas, which is within the functional's error, so it is taken as level with them, which narrows the chemical potentials' range or fixes them."], "on_the_method": {"known_error": "This sort of defect wasn't checked systematically, but donors' levels deeper than 0.1 eV were 0.4 eV from measured ones on average, and anion vacancies' 0.6 eV; formation energies were 0.5 eV off for Schottky and Frenkel pairs, nearly all in halides, and a like calculation of neutral oxygen vacancies was 0.8 eV off."}}, "run_times": {"this_property": ["Our DFT code, r²SCAN single point, 2 runs (12 atoms): 21 s (32 k-points) and 47 s (135 k-points) on 4 vCPUs (Intel Xeon).", "Our DFT code, r²SCAN single point with band energies (12 atoms, 32 k-points, bands at 84 k-points): 12 s on 16 vCPUs (AMD EPYC).", "Our DFT code, r²SCAN single point with band energies, 3 runs (12 atoms): from 13 s (32 k-points, bands at 11 k-points) to 25 s (84 k-points, bands at 4 k-points) on 4 vCPUs (Intel Xeon), summing to 57 s.", "Our DFT code, HSE06 single point with band energies (12 atoms, 36 k-points, bands at 2 k-points): 97 s on 16 vCPUs (AMD EPYC).", "Our DFT code, r²SCAN DFPT Γ-point phonons, permittivity and Born charges with their ground state (12 atoms, 60 k-points, 320-point k-mesh for the field's response in a reduced basis): 15 min on 16 vCPUs (Intel Xeon).", "pydefect, finite-size charge corrections, 18 runs: 1 to 3 s each on 4 vCPUs (AMD EPYC), summing to 32 s.", "Its runs, timed or not, include those on the perfect crystal, and any on an element, but not those behind its hull of competing phases."]}}